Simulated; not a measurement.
{"formula": "LiYCdCl6", "space_group": "P-31c", "property": "electric field gradients and quadrupole couplings", "method": {"name": "r²SCAN+rVV10", "program": "dft", "known_error": "In our tests on 74 crystals, 83 quadrupole couplings of various elements lay typically 10% from the measured ones, and within 25% four times in five, though small ones can be far off."}, "notes": ["The gradients are for atoms at rest. Vzz is the tensor's principal value of largest size. A coupling is the size of eQVzz/h, for the isotope's tabulated quadrupole moment Q (Stone, IAEA, INDC(NDS)-0833, 2021).", "The remaining notes are on the crystal's structure and ground state.", "The gap of a halide in r²SCAN+rVV10 is typically 25 to 35% too narrow, by our tests."], "values": {"sites": {"Li": {"Vzz_1e21_V_per_m2": -0.006, "asymmetry": 0.0, "isotope": "7Li", "quadrupole_coupling_size_MHz": 0.0055, "highest_NQR_line_MHz": 0.0028}, "Y": {"Vzz_1e21_V_per_m2": 0.98, "asymmetry": 0.0}, "Cd": {"Vzz_1e21_V_per_m2": 0.64, "asymmetry": 0.0}, "Cl": {"Vzz_1e21_V_per_m2": -7.38, "asymmetry": 0.62, "Vzz_axis": "at 77° to its shortest bond (to Li)", "isotope": "35Cl", "quadrupole_coupling_size_MHz": 14.6, "highest_NQR_line_MHz": 7.74}}}, "structure": {"cell": {"a": 6.561, "c": 11.666}, "sites": [["Li", "2b", 0, 0, 0], ["Y", "2c", "1/3", "2/3", 0.25], ["Cd", "2d", "2/3", "1/3", 0.25], ["Cl", "12i", -0.001, 0.3343, 0.1233]], "relaxed_in": "r²SCAN+rVV10", "starting_structure": "a calculated one from the Alexandria database"}, "ground_state": {"method": "r²SCAN+rVV10", "program": "dft", "energy_above_hull_meV_per_atom": 28, "magnetic_order": "none"}, "notes_on_the_results": {"notes": ["By Löwdin's projections, Cl's p orbital along the axis of Vzz holds 1.92 electrons, and the two across it 1.83 each on average. These counts move charge from anions to cations, so they compare only between sites with like neighbours, and to about 0.03 electron. In our tests an imbalance of under 0.2 electron followed the gradient poorly."]}, "run_times": {"this_property": ["r²SCAN+rVV10 single point with electric field gradients (18 atoms, 144 k-points): 13 s on 16 vCPUs (Intel Xeon).", "r²SCAN+rVV10 single point (18 atoms, 144 k-points): 17 s on 16 vCPUs (Intel Xeon).", "Together these used 8.0 vCPU-minutes."]}}